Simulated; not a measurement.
{"formula": "Ti8Ge2Sb", "space_group": "C2/m", "property": "altermagnetism and spin splitting", "method": {"name": "r²SCAN", "program": "dft", "known_error": "Its classing of a given order agreed with a second analysis for all 137 antiferromagnets in our tests, so it is as sure as the calculated order and structure."}, "notes": ["In the calculated order, spins are parallel out to 2.76 Å, and opposed in all of the Ti2–Ti3 pairs at 2.79 Å and in all of the Ti3–Ti4 pairs at 2.79 Å. An element's sites are numbered as they come in the structure. The real crystal's pattern can be another.", "The values leave out spin–orbit coupling.", "The remaining notes are on the crystal's structure and ground state.", "r²SCAN can give a metal moments that are too large, or that the real one lacks, and can choose the wrong order."], "values": {"is_altermagnet": false, "largest_spin_moment_within_a_sphere_μB": 0.79}, "structure": {"cell": {"a": 13.959, "b": 4.365, "c": 6.948, "beta": 118.75}, "sites": [["Ti", "4i", 0.0931, 0, 0.454], ["Ti", "4i", 0.1802, 0, 0.9053], ["Ti", "4i", 0.3365, 0, 0.7633], ["Ti", "4i", 0.4681, 0, 0.256], ["Ge", "4i", 0.3012, 0, 0.3439], ["Sb", "2a", 0, 0, 0]], "relaxed_in": "r²SCAN", "starting_structure": "a calculated one from the Alexandria database"}, "ground_state": {"method": "r²SCAN", "program": "dft", "energy_above_hull_meV_per_atom": 76, "magnetic_order": "antiferromagnetic"}, "notes_on_the_results": {"notes": ["It isn't an altermagnet, since a translation takes one spin's atoms to the other's, which makes the two spins' bands the same at every k-point. None of the orders that were searched is one."]}}